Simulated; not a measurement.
{"formula": "Cd4P2I3", "space_group": "Pbca", "property": "relaxed structure and ground state", "method": {"name": "PBE", "program": "dft", "in_general": "The crystal is relaxed with density functional theory in a plane-wave PAW code, using PBE, a GGA functional, with spin. DFT starts from a learned potential's guess (PET-MAD or PET-OMat) where that lies near the starting structure, and from the starting structure too where the guess goes far. A few collinear magnetic orders are tried wherever a moment survives, and the relaxation keeps the starting symmetry unless such an order lowers it. All this is at 0 K, for perfectly ordered crystals, without zero-point energy, spin–orbit coupling, a Hubbard U or long-range dispersion forces.", "caveats": ["Spin–orbit coupling, which is left out, may narrow this gap. In our tests on 207 iodides, pooled over methods from PBE and r²SCAN to hybrids and G₀W₀, it took 0.2 eV off the gap in the median, and up to 0.5."]}, "values": {"volume_Å3_per_atom": 30.3, "density_g_per_cm3": 5.43, "formation_energy_eV_per_atom": -0.356, "band_gap_eV": 1.4, "least_direct_gap_eV": 1.4, "magnetic_order": "none"}, "structure": {"cell": {"a": 12.787, "b": 13.229, "c": 12.897}, "sites": [["Cd", "8c", 0.0422, 0.2144, 0.0657], ["Cd", "8c", 0.0859, 0.0617, 0.7912], ["Cd", "8c", 0.0937, 0.516, 0.9302], ["Cd", "8c", 0.2035, 0.5869, 0.5753], ["P", "8c", 0.0522, 0.5465, 0.4517], ["P", "8c", 0.0955, 0.104, 0.5974], ["I", "8c", 0.0634, 0.7414, 0.6739], ["I", "8c", 0.1827, 0.0752, 0.2475], ["I", "8c", 0.2474, 0.6775, 0.9295]], "relaxed_in": "PBE", "starting_structure": "a measured one from the Crystallography Open Database", "before_relaxation": {"space_group": "Pbca", "cell": {"a": 12.654, "b": 12.89, "c": 12.725}, "sites": [["Cd", "8c", 0.041, 0.2146, 0.0735], ["Cd", "8c", 0.0881, 0.0579, 0.7902], ["Cd", "8c", 0.0947, 0.5178, 0.9304], ["Cd", "8c", 0.2032, 0.5928, 0.5745], ["P", "8c", 0.0531, 0.5476, 0.452], ["P", "8c", 0.0964, 0.102, 0.5982], ["I", "8c", 0.0631, 0.7485, 0.676], ["I", "8c", 0.1828, 0.0748, 0.247], ["I", "8c", 0.2471, 0.6812, 0.9296]]}}, "measured": ["Measured at an unlisted temperature: a = 12.654 Å, b = 12.890 Å and c = 12.725 Å (Rebbah et al., Acta Crystallographica B, 1980; COD 1001135). The relaxed volume is 5.1% larger. In the measured cell, the relaxed fractional coordinates put every atom within 0.10 Å of its measured place."], "notes_on_the_results": {"notes": ["Relaxed Cd₄P₂I₃: space group Pbca, 72 atoms in the primitive cell, 30.30 Å³ per atom, 5.43 g/cm³", "Neighbours: Cd1 has 2 P at 2.53 and 2.54 Å (167° apart) and 4 I at 3.25 to 3.67 Å [1 more P at 3.75 Å]. Cd2 has 2 P at 2.55 and 2.56 Å (157° apart) and 3 I (1 at 3.08, 1 at 3.17 and 1 at 3.51 Å) [1 more I at 3.91 Å]. Cd3 has 2 P at 2.68 and 2.71 Å, 2 I at 2.88 and 2.90 Å and 2 Cd at 3.03 and 3.48 Å [CdP₂I₂, with angles of 92 to 116°]. Cd4 has 2 P at 2.56 and 2.60 Å (146° apart), 3 I (1 at 3.00, 1 at 3.10 and 1 at 3.68 Å) and 1 Cd at 3.48 Å [1 more P at 3.73 Å]. P1 has 1 P at 2.20 Å and 3 Cd (1 at 2.54, 1 at 2.55 and 1 at 2.56 Å). P2 has 5 Cd at 2.53 to 2.71 Å. I1 has 4 Cd at 3.00 to 3.67 Å. I2 has 4 Cd (2 at 2.88 to 3.10 and 2 at 3.48 to 3.51 Å, the nearest two 109° apart). I3 has 4 Cd (3 at 2.90 to 3.25 and 1 at 3.68 Å).", "Formation energy: −0.356 eV per atom, from hcp Cd (space group P6_3/mmc), black P (space group Cmce; measured enthalpies usually start from red P or else from white P, which lies higher) and solid I₂ (space group Cmce).", "Magnetism: no moments survive from a start with parallel spins.", "Band gap (PBE): 1.40 eV, direct, at Γ. The valence bands are as high at a point near k = (0.3, 0, 0.49), to within 0.01 eV. Spin–orbit coupling, which is left out, may narrow this gap. In our tests on 207 iodides, pooled over methods from PBE and r²SCAN to hybrids and G₀W₀, it took 0.2 eV off the gap in the median, and up to 0.5. Here k is in the reciprocal axes of the conventional cell."]}, "run_times": {"this_calculation": ["The learned potential PET-MAD, first guess at the structure, which DFT may not use (72 atoms): 16 s on 4 vCPUs (AMD EPYC).", "PBE single point, 2 runs (72 atoms): 65 s (3×3×3 k-mesh) and 1.8 min (4 k-points, spin-polarised) on 16 vCPUs.", "PBE relaxation (72 atoms, 4 k-points, 6 steps): 73 s on 16 vCPUs (Intel Xeon).", "PBE single point with band energies, 5 runs (72 atoms, 4 k-points): from 1.8 min (bands at 9 k-points) to 4.8 min (bands at 40 k-points) on 16 vCPUs, summing to 16 min.", "Together these used 5.4 vCPU-hours."]}}